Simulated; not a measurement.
{"formula": "Rb2PuSnSe4", "space_group": "P2/m", "property": "magnetic ordering temperature, exchange couplings and magnons", "method": {"name": "r²SCAN linear response, with a classical Monte Carlo", "program": "The DFT code and UppASD 6.0.2", "known_error": "Our tests had too few crystals with such spins to give its error."}, "notes": ["The spins are turned slightly, with all the electrons free to relax, and the energy is mapped on E = −Σ J e·e over pairs of unit vectors, so a positive J favours parallel spins.", "The response is on a k-mesh of 60 points, with 172 empty bands and a smearing of 0.05 eV.", "The Curie–Weiss temperature is much rougher than an ordering temperature, and can have the wrong sign where couplings compete.", "With the same couplings, quantum spins S would have mean-field and Curie–Weiss temperatures (S + 1)/S times as large as these classical ones.", "The remaining notes are on the crystal's structure and ground state.", "A partly filled 5f shell has several states in r²SCAN, and a calculation can end in one that is up to 0.1 eV per atom above the lowest, with another gap and another ranking of the magnetic orders.", "r²SCAN puts the filled 5f levels of plutonium too high and the empty ones too low, so the real gap may be much wider than r²SCAN's.", "The ground state's two gaps alone don't show whether spin–orbit coupling has inverted the bands.", "r²SCAN+rVV10 can choose the wrong magnetic order, or give one to a crystal that really has none."], "caution": "Some of these results are doubtful; see the notes after them.", "structure": {"cell": {"a": 7.482, "b": 4.283, "c": 8.154, "beta": 107.27}, "sites": [["Rb", "1a", 0, 0, 0], ["Rb", "1e", 0.5, 0.5, 0], ["Pu", "1f", 0, 0.5, 0.5], ["Sn", "1g", 0.5, 0, 0.5], ["Se", "2m", 0.2256, 0, 0.696], ["Se", "2n", 0.2558, 0.5, 0.3039]], "relaxed_in": "r²SCAN+rVV10", "starting_structure": "a calculated one from the Alexandria database"}, "values": {"neel_temperature_K": null}, "ground_state": {"method": "r²SCAN+rVV10", "program": "dft", "energy_above_hull_meV_per_atom": 45, "magnetic_order": "antiferromagnetic"}, "notes_on_the_results": {"notes": ["Because of the f moments of Pu, none of the figures below is given as a value.", "In this calculation it is an insulator, with a gap of 0.27 eV. That is judged on a k-mesh, between whose points so narrow a gap may close. Its spins are Pu 4.29 μB, with what they induce around them. Spin–orbit coupling is left out, and the functional describes the f moments of Pu badly, so what follows may be far from the truth.", "The chief couplings in meV, each with the first atom's number of such neighbours and how their spins lie: Pu–Pu −2.32 (2 at 4.28 Å, opposed), −7.74 (2 at 7.48 Å, opposed), +1.40 (2 at 8.57 Å, parallel), −1.30 (4 at 8.62 Å, parallel), +0.02 (4 at 9.21 Å, parallel).", "All of one atom's couplings add up to: Pu +18.1 meV. In such a sum each counts as positive where it favours this order. The model fades them out between 7 and 14 Å, and each sum is of the faded ones, though the chief couplings are given whole. In the model, parallel spins lie 20 meV per spin above this order, with the structure held.", "In the model this order is stable against every small turn, so no spiral, canting or other order lies lower.", "In a classical Monte Carlo (UppASD) it orders at 29 K, against 70 K in mean field. In one direction its order has next to no stiffness, since its layers or chains are hardly coupled or since couplings cancel, and a lone layer or chain of such spins never quite orders. So the Monte Carlo's figure is only an estimate: the temperature at which the order spreads across the finite sample that was simulated, or across one of its layers. Whether and where the real crystal orders would depend on its anisotropy and on quantum fluctuations, which are left out. The Curie–Weiss temperature is −86 K for these classical spins.", "Magnons, by UppASD's linear spin-wave theory without anisotropy: their band is 9.6 meV wide, and long waves travel at 7.8 km/s in the fastest direction and 0.71 in the slowest.", "In our tests this response put near neighbours' couplings up to about 4 meV too far in favour of the order that it started from. With couplings as weak as these, that can decide whether the order is stable, and raise its temperature and its magnons' energies and speeds.", "The remaining notes are on the crystal's structure and ground state.", "The ground state's moments on plutonium are the spins alone, without the orbital moments that spin–orbit coupling brings. The real moments on plutonium, and their order, may be quite different, or they may vanish."]}, "run_times": {"this_property": ["r²SCAN single point (16 atoms, 36 k-points, spin-polarised, light settings): 24 s on 16 vCPUs (Intel Xeon).", "r²SCAN single point with exchange couplings (16 atoms, 60 k-points, spin-polarised): 8.3 min on 32 vCPUs (Intel Xeon).", "UppASD, classical Heisenberg Monte Carlo temperature scan with the model's ground state and spin waves (2 spins and 42 couplings per cell, supercells of some thousands of spins): 30 s on 16 vCPUs (AMD EPYC).", "Together these used 4.7 vCPU-hours."]}}